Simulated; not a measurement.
{"formula": "CsPa(PO4)2", "space_group": "P-3", "property": "spin–orbit splittings at the band edges", "method": {"name": "r²SCAN with spin–orbit coupling", "program": "dft", "known_error": "In our tests on 11 semiconductors with no atom heavier than tellurium, r²SCAN's split-off energies were typically 5% under the measured ones (in Carrier and Wei, arXiv:cond-mat/0403409), while its gaps are usually too narrow, and its spin splittings have had only one test against measurement (Sakano et al., arXiv:1205.3005)."}, "notes": ["The bands, and so the gap, were made self-consistent with spin–orbit coupling, with no atom moved.", "The crystal has an inversion, which with time reversal keeps every level twofold, so no band's spins are split.", "The remaining notes are on the crystal's structure and ground state.", "Few compounds of Pa have been made, so a missing competing phase is likelier than usual.", "Where empty 5f levels set the gap, that in r²SCAN can be far narrower than a hybrid functional's, and we haven't tested it against measurement.", "With spin–orbit coupling a gap in r²SCAN is usually too narrow, so it needn't be nearer the real one than the gap without."], "structure": {"cell": {"a": 5.348, "c": 9.012}, "sites": [["Cs", "1a", 0, 0, 0], ["Pa", "1b", 0, 0, 0.5], ["P", "2d", "1/3", "2/3", 0.2893], ["O", "2d", "1/3", "2/3", 0.1253], ["O", "6g", 0.1115, 0.3677, 0.3579]], "relaxed_in": "r²SCAN", "starting_structure": "a calculated one from the Alexandria database"}, "values": {"r²SCAN_gap_without_the_coupling_eV": 2.95, "r²SCAN_gap_with_the_coupling_eV": 2.79, "valence_top_at": "Γ", "conduction_bottom_at": "A", "valence_spin_splitting_meV": 0, "valence_spin_splitting_coefficient_α_eV_Å": 0, "conduction_spin_splitting_meV": 0, "conduction_spin_splitting_coefficient_α_eV_Å": 0}, "ground_state": {"method": "r²SCAN", "program": "dft", "energy_above_hull_meV_per_atom": 0, "magnetic_order": "none"}, "notes_on_the_results": {"notes": ["Without the coupling, neither edge is a threefold level that lies clear of the other bands, so no split-off energy is given."]}, "run_times": {"this_property": ["r²SCAN+SOC single point with band energies (12 atoms, 48 k-points, with a search for the band edges over many further k-points): 11 s on 16 vCPUs (Intel Xeon)."]}}